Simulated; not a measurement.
{"material": "amorphous SiO₂/largely crystalline HfO₂ with an oxide layer of 50% Ga and 50% Gd", "family": "dipole layers between amorphous silica and largely crystalline hafnia", "design": {"dopant": "Ga", "codopant": "Gd", "share": 50}, "added_cations_1e14_per_cm2": {"Ga": 3.63, "Gd": 3.63}, "method": "Learned potentials made this structure. NEP89 quenched the two films, and PET-MAD relaxed them, and then, with every mass set to 25 u, melted the middle of the stack at 5000 K, held it at 3200 K for 4.5 ps, cooled it to 1400 K in 9 ps and then to 100 K, and relaxed it. r²SCAN in VASP at 420 eV (PAW, Γ point, dipole correction) then relaxed it for up to 12 steps, towards 0.12 eV/Å. Atoms tagged 0 stayed where the potentials put them, and those tagged 2 moved as one body. A threshold shift is the vacuum step of a blank, which is the same stack with a layer of HfO₂, less this stack's. The learned potential is poor for open 4f shells, so it melted Y in place of Gd, and only the DFT relaxation tells the two apart. There Gd is trivalent, with its 4f electrons held in the core, so their levels are left out of the gap. Our DFT code has no PAW file of Eu, Gd or Yb with 4f in the core, so VASP calculated these cells. The undoped ones are our DFT code's.", "check_against_measurements": "This method missed its check: for six elements, differences between mean shifts were 0.32 V off, where 0.25 was allowed and predicting no change gives 0.44. That supports a large change's direction, and not its size. The other quantities are unchecked. No measured shift was compared for Ga. Measured with Gd alone, in other stacks: about −0.35 V from a cap of unknown dose, though +0.11 V without the gate's silicon overlayer (Caraveo-Frescas et al., Applied Physics Letters, 2012).", "limits": "There is no silicon channel, gate metal or fixed charge, and the layer was put at the interface by hand. The potentials have no explicit long-range electrostatics. PET-MAD's energies favour large dipoles more than r²SCAN's do, so it probably exaggerates differences between layers. The slab's free faces can set its gap. The melt's height is fixed by an assumed volume for each oxide, which the added thickness mostly repeats.", "note": "This is one small glass. Its step scatters from glass to glass by 0.6 to 1.2 V, depending on the layer, so only the mean of many is a prediction. A state's shares are of its weight inside VASP's PAW spheres, and another division would give other shares.", "zero_of_the_shifts": "The blank only adds HfO₂ to HfO₂, which should shift nothing, yet its vacuum step lies 0.26 ± 0.05 V from that of the stack with no layer, for an unknown cause. So the zero of these shifts is unsure by about that much, and those from the blank were mostly more negative than the measured ones. This layer's mean shift is negative from the blank and positive from the stack with no layer, so the calculation doesn't show which way it moves a threshold.", "threshold_shift_of_all_cells_V": {"mean": -0.247, "standard_error": 0.072, "cells": 127, "mean_from_the_stack_with_no_layer": 0.017}, "r2SCAN": {"vacuum_step_hafnia_less_silica_eV": 1.365, "slab_gap_eV": 2.867, "highest_filled_state_shares": {"O": 0.94, "Si": 0.0, "Hf": 0.06, "Ga": 0.0, "Gd": 0.0}, "lowest_empty_state_shares": {"O": 0.55, "Si": 0.45, "Hf": 0.0, "Ga": 0.0, "Gd": 0.01}, "threshold_shift_V": -2.866, "largest_force_left_eV_per_angstrom": 0.103, "dopants": {"Ga": {"effective_coordination_number": 4.57, "oxygen_bond_angstrom": 1.923, "share_of_its_oxygens_on_Si": 0.18, "share_of_its_oxygens_on_Hf": 0.82}, "Gd": {"effective_coordination_number": 5.61, "oxygen_bond_angstrom": 2.338, "share_of_its_oxygens_on_Si": 0.37, "share_of_its_oxygens_on_Hf": 0.74}}, "Si_O_Si_bridges": 43, "oxygens_on_one_Si": 9, "O_O_bonds": 0}, "structure_from_the_learned_potentials": {"cell_angstrom": [10.5, 10.5, 29.0], "elements": "O Si O O O O Si O O O Si O O O Si O O Si O Si O Si O O O Si O Si Si O Si Si O O O O Si O O O O O Si O O O O O Si Si Si Si O O O O O O O O Si O O Si Si Si O O Si O Si O O Hf O Hf Hf Hf Hf O Hf O Hf Hf O O Hf O Hf O Hf O Hf O O Hf O O O Hf O Hf O O O O O O O O O O Hf O O O O O O O O O O O Hf Hf Hf O Hf O O Hf O O O O Hf O Hf O Hf O O O O Ga O O O O O O Gd Ga O Ga Gd Gd O O Gd O Ga O", "tags": "01010000100110100100010101110100001000111101111011010101101111101001001111221122122112121211222211111221222112212122211112221221111212111222212111111111111111111111", "positions_angstrom": [[2.121, 7.28, 5.218], [5.587, 9.673, 9.249], [10.264, 1.556, 7.953], [3.089, 2.419, 11.903], [2.691, 8.242, 7.707], [8.355, 8.876, 6.772], [4.831, 10.38, 6.101], [0.05, 10.174, 5.992], [6.631, 1.075, 12.698], [6.27, 8.581, 8.34], [0.687, 0.964, 6.729], [2.107, 9.145, 11.261], [1.495, 2.937, 9.912], [10.127, 7.461, 5.589], [0.972, 7.992, 11.277], [0.096, 8.623, 8.004], [5.405, 4.219, 6.367], [5.49, 4.606, 9.908], [1.073, 3.748, 7.557], [0.381, 2.865, 8.712], [3.674, 9.359, 5.523], [8.223, 3.332, 10.191], [3.021, 3.514, 5.694], [7.649, 9.595, 11.284], [0.8, 4.905, 5.234], [2.636, 3.587, 10.93], [1.052, 7.027, 12.542], [3.241, 1.298, 13.035], [0.868, 6.426, 5.801], [4.009, 4.017, 10.17], [1.425, 3.586, 5.982], [3.498, 0.993, 8.324], [4.831, 1.484, 5.627], [4.603, 10.494, 7.694], [6.199, 0.499, 9.873], [6.742, 6.724, 6.61], [9.913, 8.779, 6.542], [4.023, 2.496, 7.926], [3.281, 0.618, 9.84], [2.128, 4.837, 11.816], [8.395, 8.977, 13.647], [7.195, 4.82, 13.47], [6.857, 8.356, 6.854], [5.992, 5.493, 11.166], [0.981, 4.881, 14.263], [9.478, 3.526, 9.196], [6.694, 3.524, 9.59], [1.055, 6.288, 7.42], [1.8, 5.723, 13.164], [7.389, 5.482, 12.049], [1.317, 7.613, 8.31], [8.554, 8.502, 12.093], [0.813, 2.128, 5.579], [10.012, 8.661, 11.413], [2.126, 0.716, 7.472], [4.142, 0.064, 12.272], [10.13, 0.035, 14.941], [6.137, 9.443, 5.858], [8.271, 1.794, 10.753], [1.259, 7.231, 9.863], [3.449, 9.93, 10.972], [8.447, 4.516, 11.259], [3.101, 6.287, 14.008], [5.452, 5.758, 6.981], [7.2, 0.682, 11.261], [3.242, 7.932, 6.189], [4.287, 6.706, 6.374], [4.515, 8.954, 10.184], [4.372, 2.923, 6.383], [5.309, 5.519, 8.587], [9.093, 9.322, 15.144], [7.805, 10.005, 15.885], [2.109, 7.678, 18.634], [7.571, 1.445, 16.831], [2.57, 3.342, 21.761], [4.32, 4.756, 22.247], [4.682, 3.541, 18.56], [9.652, 9.856, 19.164], [4.32, 10.003, 22.261], [6.074, 5.868, 21.967], [5.922, 6.272, 19.668], [9.569, 3.338, 21.765], [0.82, 4.754, 22.247], [9.562, 6.128, 19.665], [0.39, 9.807, 17.54], [2.57, 0.616, 21.965], [0.896, 3.994, 18.273], [4.319, 8.629, 23.732], [0.844, 7.855, 16.991], [7.816, 3.381, 23.72], [4.118, 8.534, 18.33], [7.999, 2.958, 15.703], [9.571, 2.087, 23.349], [2.569, 8.59, 21.777], [4.316, 3.384, 23.718], [0.821, 10.002, 22.261], [7.88, 5.972, 16.11], [0.938, 5.314, 20.066], [9.524, 4.709, 18.34], [3.981, 0.879, 16.339], [3.828, 7.16, 16.696], [7.822, 4.754, 22.25], [0.82, 6.188, 23.778], [6.024, 7.626, 18.154], [4.32, 0.945, 23.777], [6.067, 3.344, 21.763], [6.068, 8.591, 21.777], [1.373, 2.063, 18.76], [6.453, 2.227, 18.378], [0.821, 0.944, 23.779], [0.823, 3.382, 23.718], [9.24, 1.047, 17.953], [2.57, 7.335, 23.356], [4.302, 9.952, 20.14], [7.826, 6.188, 23.781], [9.57, 0.611, 21.97], [6.072, 0.616, 21.967], [5.475, 10.308, 17.801], [5.945, 1.249, 15.604], [7.763, 5.641, 20.223], [4.178, 7.29, 19.928], [9.571, 5.866, 21.963], [9.568, 8.587, 21.776], [4.32, 6.189, 23.776], [5.934, 0.61, 19.556], [7.819, 10.001, 22.263], [6.07, 2.092, 23.348], [0.822, 10.23, 20.172], [2.574, 0.723, 19.671], [7.754, 10.233, 19.995], [5.064, 4.817, 15.492], [2.571, 2.092, 23.346], [4.08, 9.797, 15.051], [2.569, 5.868, 21.962], [9.678, 7.855, 18.733], [1.852, 8.495, 15.307], [6.054, 6.4, 16.309], [7.82, 0.943, 23.782], [9.572, 7.334, 23.356], [0.82, 8.629, 23.732], [6.072, 7.337, 23.358], [4.426, 4.85, 20.168], [7.815, 8.628, 23.734], [0.89, 5.786, 16.852], [1.966, 0.996, 15.953], [0.503, 1.225, 17.085], [2.839, 4.738, 18.251], [9.708, 7.994, 15.761], [0.377, 3.096, 16.573], [5.903, 5.066, 18.079], [7.973, 7.01, 11.976], [5.632, 7.747, 14.764], [6.16, 9.908, 14.298], [2.688, 6.16, 19.656], [1.84, 0.56, 13.213], [3.706, 7.906, 14.969], [9.532, 4.744, 15.704], [6.084, 3.21, 14.426], [3.016, 10.307, 17.957], [3.835, 2.819, 16.914], [2.882, 4.864, 15.874], [4.24, 1.944, 19.744], [1.421, 10.22, 14.742], [4.003, 1.979, 14.264]]}, "structure_after_r2SCAN": {"cell_angstrom": [10.5, 10.5, 29.0], "elements": "O Si O O O O Si O O O Si O O O Si O O Si O Si O Si O O O Si O Si Si O Si Si O O O O Si O O O O O Si O O O O O Si Si Si Si O O O O O O O O Si O O Si Si Si O O Si O Si O O Hf O Hf Hf Hf Hf O Hf O Hf Hf O O Hf O Hf O Hf O Hf O O Hf O O O Hf O Hf O O O O O O O O O O Hf O O O O O O O O O O O Hf Hf Hf O Hf O O Hf O O O O Hf O Hf O Hf O O O O Ga O O O O O O Gd Ga O Ga Gd Gd O O Gd O Ga O", "tags": "01010000100110100100010101110100001000111101111011010101101111101001001111221122122112121211222211111221222112212122211112221221111212111222212111111111111111111111", "positions_angstrom": [[2.121, 7.28, 5.218], [5.58, 9.641, 9.284], [10.264, 1.556, 7.953], [3.004, 2.345, 11.894], [2.691, 8.242, 7.707], [8.355, 8.876, 6.772], [4.831, 10.38, 6.101], [0.05, 10.174, 5.992], [6.571, 1.061, 12.648], [6.27, 8.581, 8.34], [0.687, 0.964, 6.729], [2.037, 9.148, 11.207], [1.492, 2.925, 9.894], [10.127, 7.461, 5.589], [0.918, 7.978, 11.263], [0.096, 8.623, 8.004], [5.405, 4.219, 6.367], [5.477, 4.567, 9.902], [1.073, 3.748, 7.557], [0.381, 2.865, 8.712], [3.674, 9.359, 5.523], [8.208, 3.3, 10.161], [3.021, 3.514, 5.694], [7.582, 9.559, 11.21], [0.8, 4.905, 5.234], [2.625, 3.551, 10.942], [1.015, 6.997, 12.503], [3.14, 1.249, 13.066], [0.868, 6.426, 5.801], [4.007, 3.95, 10.164], [1.425, 3.586, 5.982], [3.498, 0.993, 8.324], [4.831, 1.484, 5.627], [4.603, 10.494, 7.694], [6.161, 0.503, 9.844], [6.742, 6.724, 6.61], [9.913, 8.779, 6.542], [4.023, 2.496, 7.926], [3.259, 0.592, 9.826], [2.134, 4.821, 11.792], [8.284, 8.925, 13.59], [7.25, 4.768, 13.502], [6.857, 8.356, 6.854], [5.967, 5.392, 11.2], [0.934, 4.844, 14.218], [9.469, 3.521, 9.171], [6.69, 3.51, 9.53], [1.055, 6.288, 7.42], [1.768, 5.698, 13.149], [7.378, 5.423, 12.07], [1.317, 7.613, 8.31], [8.476, 8.462, 12.049], [0.813, 2.128, 5.579], [9.941, 8.617, 11.366], [2.126, 0.716, 7.472], [4.075, 0.03, 12.287], [10.048, -0.098, 14.875], [6.137, 9.443, 5.858], [8.252, 1.756, 10.697], [1.239, 7.216, 9.85], [3.4, 9.914, 10.975], [8.419, 4.471, 11.237], [3.058, 6.27, 13.971], [5.452, 5.758, 6.981], [7.166, 0.664, 11.234], [3.242, 7.932, 6.189], [4.287, 6.706, 6.374], [4.49, 8.934, 10.2], [4.372, 2.923, 6.383], [5.309, 5.519, 8.587], [8.983, 9.224, 15.105], [7.713, 9.935, 15.853], [1.927, 7.545, 18.603], [7.423, 1.327, 16.868], [2.373, 3.03, 21.73], [4.123, 4.444, 22.216], [4.531, 3.351, 18.588], [9.462, 9.704, 19.137], [4.122, 9.691, 22.23], [5.877, 5.556, 21.936], [5.717, 6.066, 19.711], [9.372, 3.026, 21.734], [0.622, 4.442, 22.216], [9.361, 5.985, 19.695], [0.169, 9.674, 17.5], [2.372, 0.304, 21.934], [0.706, 3.862, 18.26], [4.122, 8.317, 23.702], [0.619, 7.718, 17.009], [7.619, 3.069, 23.689], [3.924, 8.362, 18.382], [7.853, 2.839, 15.755], [9.374, 1.775, 23.318], [2.372, 8.278, 21.746], [4.119, 3.072, 23.687], [0.624, 9.69, 22.23], [7.724, 5.874, 16.221], [0.73, 5.153, 20.064], [9.352, 4.578, 18.362], [3.827, 0.746, 16.415], [3.697, 6.981, 16.721], [7.625, 4.442, 22.22], [0.622, 5.876, 23.747], [5.83, 7.477, 18.245], [4.123, 0.633, 23.746], [5.87, 3.032, 21.732], [5.87, 8.279, 21.746], [1.206, 1.913, 18.759], [6.281, 2.041, 18.414], [0.623, 0.632, 23.748], [0.626, 3.07, 23.687], [9.07, 0.933, 17.977], [2.373, 7.023, 23.326], [4.113, 9.722, 20.126], [7.628, 5.876, 23.75], [9.372, 0.299, 21.939], [5.875, 0.304, 21.936], [5.272, 10.136, 17.805], [5.791, 1.127, 15.658], [7.572, 5.456, 20.208], [3.959, 7.046, 19.93], [9.374, 5.554, 21.932], [9.371, 8.275, 21.745], [4.123, 5.877, 23.746], [5.738, 0.414, 19.568], [7.621, 9.689, 22.232], [5.873, 1.78, 23.317], [0.632, 10.017, 20.145], [2.372, 0.546, 19.683], [7.561, 10.014, 19.963], [4.964, 4.764, 15.46], [2.374, 1.78, 23.316], [3.888, 9.741, 15.028], [2.372, 5.556, 21.931], [9.532, 7.697, 18.711], [1.72, 8.362, 15.382], [5.906, 6.309, 16.397], [7.623, 0.631, 23.752], [9.374, 7.022, 23.326], [0.623, 8.317, 23.702], [5.875, 7.025, 23.327], [4.299, 4.59, 20.179], [7.618, 8.316, 23.703], [0.704, 5.658, 16.868], [1.838, 0.896, 15.986], [0.344, 1.109, 17.092], [2.652, 4.569, 18.291], [9.554, 7.853, 15.682], [0.221, 2.98, 16.559], [5.679, 4.916, 18.075], [7.913, 6.964, 11.911], [5.526, 7.707, 14.881], [6.013, 9.848, 14.297], [2.441, 6.011, 19.659], [1.756, 0.482, 13.235], [3.586, 7.82, 15.031], [9.371, 4.666, 15.658], [5.987, 3.142, 14.471], [2.824, 10.143, 17.973], [3.723, 2.704, 16.9], [2.768, 4.768, 15.903], [4.051, 1.718, 19.705], [1.355, 10.098, 14.771], [3.901, 1.951, 14.271]]}, "run_times": ["melt and quench of 2 cells with the learned potential PET-MAD, 64 runs (164 atoms): 2,057 to 6,006 s each on 4 vCPUs (AMD EPYC, Intel Xeon).", "r²SCAN relaxation in VASP, 128 runs (164 atoms): 803 to 10,857 s each on 16 vCPUs (AMD EPYC, Intel Xeon).", "HSE06 single point in VASP, 4 runs (164 atoms): 1,574 to 2,315 s each on 16 vCPUs (AMD EPYC, Intel Xeon)."]}